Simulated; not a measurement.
{"formula": "Na2SrOsO6", "space_group": "P2_1/c", "property": "effective masses", "method": {"name": "r²SCAN without spin–orbit coupling or phonons, as the bare bands' conductivity masses, averaged over each edge's carriers at 300 K", "program": "The DFT code and BoltzTraP2 26.3.1"}, "notes": ["A carrier's mass is the harmonic mean over directions.", "The distance to the next band is the least at one k-point, among the states within 0.1 eV of the edge.", "Spin–orbit coupling on its heavy atoms can change the masses markedly.", "Coordinates of k are in the reciprocal axes of the conventional cell.", "The remaining notes are on the crystal's structure and ground state.", "The gap in r²SCAN is typically 20 to 30% too narrow, by our tests."], "caution": "Some of these results are doubtful; see the notes after them.", "values": {"electron_mass_mₑ": 0.87, "electron_masses_by_direction_mₑ": {"at 6° from a": 0.65, "along b": 0.8, "at 6° from the normal to the ab plane": 1.6}, "electron_density_of_states_mass_mₑ": 0.88, "effective_density_of_conduction_states_at_300_K_per_cm3": 2.1e+19, "conduction_bottom_at": "Γ", "distance_to_the_next_conduction_band_eV": 0.24, "hole_mass_mₑ": 7.7, "hole_masses_by_direction_mₑ": {"normal to the ab plane": 3.5, "along b": 17, "along a": 22}, "hole_density_of_states_mass_mₑ": 11, "effective_density_of_valence_states_at_300_K_per_cm3": 8.7e+20, "valence_top_at": "zone-boundary point k = (0.5, 0, 0)", "distance_to_the_next_valence_band_eV": 0.0}, "structure": {"cell": {"a": 5.593, "b": 5.93, "c": 9.835, "beta": 124.3}, "sites": [["Na", "4e", 0.2264, 0.0468, 0.7343], ["Sr", "2a", 0, 0, 0], ["Os", "2d", 0.5, 0, 0.5], ["O", "4e", 0.1834, 0.1567, 0.4608], ["O", "4e", 0.2765, 0.7407, 0.42], ["O", "4e", 0.3994, 0.0712, 0.2904]], "relaxed_in": "r²SCAN", "starting_structure": "a calculated one from the Alexandria database"}, "ground_state": {"method": "r²SCAN", "program": "dft", "energy_above_hull_meV_per_atom": 24, "magnetic_order": "none"}, "notes_on_the_results": {"on_the_method": {"known_error": "We have no test on bands as narrow as its holes', whose masses depend strongly on the functional, and whose real carriers often hop as small polarons."}}, "run_times": {"this_property": ["r²SCAN single point with band energies, 5 runs (20 atoms, 36 k-points): from 14 s (bands at 63 k-points) to 29 s (bands at 320 k-points) on 16 vCPUs (Intel Xeon), summing to 1.9 min.", "BoltzTraP2, band interpolation and Boltzmann transport (20 atoms, 10 bands, 576 irreducible k-points): 6 s on 4 vCPUs (Intel Xeon).", "Together these used 31 vCPU-minutes."]}}